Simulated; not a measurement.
{"formula": "Mn3Ta2O8", "space_group": "I4_1/a", "property": "relaxed structure and ground state", "method": {"name": "BLYP", "program": "dft", "in_general": "The crystal is relaxed with density functional theory in a plane-wave PAW code, using BLYP, a GGA functional, with spin. DFT starts from a learned potential's guess (PET-MAD or PET-OMat) where that lies near the starting structure, and from the starting structure too where the guess goes far. A few collinear magnetic orders are tried wherever a moment survives, and the relaxation keeps the starting symmetry unless such an order lowers it. All this is at 0 K, for perfectly ordered crystals, without zero-point energy, spin–orbit coupling, a Hubbard U or long-range dispersion forces."}, "values": {"volume_Å3_per_atom": 12.82, "density_g_per_cm3": 6.53, "formation_energy_eV_per_atom": -2.327, "band_gap_eV": 1.44, "least_direct_gap_eV": 1.53, "magnetic_order": "antiferromagnetic", "net_spin_moment_μB_per_formula_unit": 0.0, "largest_atomic_spin_moment_μB": 4.09}, "structure": {"origin_choice": 2, "cell": {"a": 11.593, "c": 9.916}, "sites": [["Mn", "4a", 0, 0.25, 0.125], ["Mn", "4b", 0, 0.25, 0.625], ["Mn", "16f", 0.1077, 0.0722, 0.3803], ["Ta", "16f", 0.0796, 0.0548, 0.8665], ["O", "16f", 0.0367, 0.3945, 0.0175], ["O", "16f", 0.0484, 0.3665, 0.4645], ["O", "16f", 0.0637, 0.4556, 0.7568], ["O", "16f", 0.1721, 0.4575, 0.2481]], "relaxed_in": "BLYP", "starting_structure": "a measured one from the Crystallography Open Database", "before_relaxation": {"space_group": "I4_1/a", "origin_choice": 2, "cell": {"a": 11.213, "c": 9.772}, "sites": [["Mn", "4a", 0, 0.25, 0.125], ["Mn", "4b", 0, 0.25, 0.625], ["Mn", "16f", 0.1206, 0.0479, 0.4031], ["Ta", "16f", 0.0776, 0.0562, 0.8703], ["O", "16f", 0.0371, 0.3971, 0.0187], ["O", "16f", 0.0491, 0.379, 0.4598], ["O", "16f", 0.0589, 0.4478, 0.7507], ["O", "16f", 0.1828, 0.4632, 0.2421]]}}, "measured": ["Measured at 100 K: a = 11.213 Å and c = 9.772 Å (Rickert et al., Inorganic Chemistry, 2015; COD 4343261). The relaxed volume is 8.5% larger. In the measured cell, the relaxed fractional coordinates put the farthest atom 0.38 Å from its measured place. One Mn atom's 5 nearest O in the measured crystal lie at a mean of 2.23 Å, and in the relaxed one the same atoms lie at a mean of 2.42 Å. Either the calculation or the measurement may be at fault, since published coordinates are often much less sure than the cell."], "notes_on_the_results": {"notes": ["Relaxed Mn₃Ta₂O₈: space group I4_1/a, 52 atoms in the primitive cell, 12.82 Å³ per atom, 6.53 g/cm³", "Neighbours: Mn1 has 4 O at 2.03 Å [MnO₄ tetrahedron, angles 106 to 117°]. Mn2 has 8 O (4 at 2.16 and 4 at 2.82 Å). Mn3 has 6 O (4 at 1.98 to 2.24 and 2 at 2.87 to 2.92 Å) [1 more O at 3.01 Å]. Ta has 6 O at 1.93 to 2.24 Å [TaO₆ octahedron, uneven bonds, angles 74 to 101°]. O1 has 2 Mn at 2.03 and 2.24 Å and 2 Ta at 2.10 and 2.24 Å. O2 has 1 Ta at 1.93 Å and 2 Mn at 2.12 and 2.16 Å. O3 has 3 Mn (1 at 1.98, 1 at 2.07 and 1 at 2.82 Å) and 1 Ta at 1.99 Å. O4 has 2 Ta at 1.93 and 2.02 Å (154° apart) and 1 Mn at 2.87 Å. The shortest Mn–Ta distance is 3.15 Å, Mn–Mn 3.42 Å and Ta–Ta 3.47 Å.", "Formation energy: −2.327 eV per atom, from α-Mn (space group I-43m, taken as ferrimagnetic, unlike the real metal), bcc Ta (space group Im-3m) and O₂ molecules.", "Magnetism: antiferromagnetic, with no net moment. Spins are opposed in all of the Mn2–Mn3 pairs at 3.42 Å and in all of the Mn1–Mn3 pairs at 3.50 Å. The spins form alternating (001) layers, 2.5 Å apart. The moments within atomic spheres, whose radii are about 0.4 of each atom's shortest bond and so grow with it, are Mn1 ±3.81, Mn2 ±4.09, Mn3 ±3.83 μB.", "This is the lowest state found from 49 collinear starts. On the structure relaxed from parallel spins, rougher runs with fewer k-points give the states these energies in meV per Mn, by the share of pairs that are opposed: this order (all of Mn2–Mn3 at 3.44 Å, all of Mn3–Mn3 at 3.57 Å, all of Mn1–Mn3 at 3.59 Å and none of Mn1–Mn2 at 4.98 Å), −75; all of Mn2–Mn3 at 3.44 Å, all of Mn3–Mn3 at 3.57 Å, half of Mn1–Mn3 at 3.59 Å and half of Mn1–Mn2 at 4.98 Å, −68; none of Mn2–Mn3 at 3.44 Å, all of Mn3–Mn3 at 3.57 Å, all of Mn1–Mn3 at 3.59 Å and all of Mn1–Mn2 at 4.98 Å, −68; parallel, 0. With each relaxed and with the full k-points, this state lies 82 meV per Mn below parallel spins. The list leaves out further states, from −66 up.", "Band gap (BLYP): 1.44 eV, indirect, from the zone-boundary point k = (0.5, 0, 0.5) to Γ. The least direct gap is 1.53 eV, at Γ. Here k is in the reciprocal axes of the conventional cell."]}, "run_times": {"this_calculation": ["The learned potential PET-OMat, first guess at the structure, which DFT may not use (52 atoms): 11 s on 4 vCPUs (Intel Xeon).", "BLYP single point, 53 runs (spin-polarised): from 11 s (52 atoms, 3×3×3 k-mesh, light settings) to 82 s (52 atoms, 4×4×4 k-mesh) on 16 vCPUs, summing to 24 min.", "BLYP relaxation, 3 runs (52 atoms, 3×3×3 k-mesh, spin-polarised): from 28 s (2 steps) to 63 s (10 steps) on 16 vCPUs (AMD EPYC), summing to 2.1 min.", "BLYP single point with band energies, 2 runs (52 atoms, 4×4×4 k-mesh, spin-polarised): 81 s (bands at 26 k-points) and 96 s (bands at 27 k-points) on 16 vCPUs.", "Together these used 7.8 vCPU-hours."]}}